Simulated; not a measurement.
{"formula": "Cu2CdSiS4", "space_group": "Pmn2_1", "property": "quasiparticle band gap", "method": {"name": "G₀W₀ from r²SCAN with the DFT code's correction for the incomplete basis, without phonons or spin–orbit coupling, but for the values that name the coupling", "program": "The DFT code, with the basis correction from", "known_error": "In our tests on 40 compounds of Cu, G₀W₀ from r²SCAN with the basis correction and the self-energy's diagonal alone missed 26 measured band gaps by 0.3 eV on average (by 14% in the median) and by 0.8 at worst, and was too wide in 6 and too narrow in 20. It lay from 0.19 eV below to 0.78 eV above the 14 measured optical gaps, which excitons can lower, and differed from them by 7% in the median. Spin–orbit coupling was included in those tests."}, "notes": ["For the gap with spin–orbit coupling, each band edge is moved as the coupling moves it in r²SCAN.", "Excitons absorb light below this gap: by some tens of meV in a covalent semiconductor, by up to several tenths of an eV in an oxide, and by 1 to 4 eV where molecular ions or separate groups, such as NO₂⁻ or VO₄³⁻, hold them."], "structure": {"cell": {"a": 7.611, "b": 6.44, "c": 6.239}, "sites": [["Cu", "4b", 0.2484, 0.1752, 0], ["Cd", "2a", 0, 0.3468, 0.4969], ["Si", "2a", 0, 0.6809, 0.9934], ["S", "2a", 0, 0.359, 0.9042], ["S", "2a", 0, 0.7086, 0.3361], ["S", "4b", 0.2238, 0.8405, 0.8653]], "relaxed_in": "r²SCAN", "starting_structure": "a calculated one from the Materials Project"}, "values": {"band_gap_eV": 2.35, "gap_type": "direct", "valence_top_at": "Γ", "conduction_bottom_at": "Γ", "least_direct_gap_eV": 2.35, "numerical_error_eV": 0.25, "quasiparticle_weight_at_valence_top": 0.72, "quasiparticle_weight_at_conduction_bottom": 0.8, "gap_between_the_same_states_in_r²SCAN_eV": 1.44, "gap_between_the_same_states_with_bare_exchange_eV": 11.0, "band_gap_with_spin_orbit_eV": 2.34, "least_direct_gap_with_spin_orbit_eV": 2.34}, "measured": ["Measured: band gap 2.45 eV (wurtz-stannite, 300 K, indirect).", "Measured: band gap 2.45 eV (orthorhombic).", "Measured: band gap 2.52 eV (powder, UV/Vis/NIR diffuse reflectance).", "Measured: optical gap 2.52 eV (at an unstated temperature, by diffuse reflectance spectroscopy)."], "ground_state": {"method": "r²SCAN", "program": "dft", "energy_above_hull_meV_per_atom": 0, "band_gap_eV": 1.44, "magnetic_order": "none"}, "notes_on_the_results": {"notes": ["On 32 k-points, with the screening and the empty bands cut off at 100 eV, G₀W₀'s gap is an unconverged 1.85 eV between the final edge states. Extrapolating the mesh, from 16 and 32 points, changes that by +0.01 eV. The DFT code's own correction for the incomplete basis, taken from two further runs on that finer mesh, one without it and one with it and with the program's own choice of bands and screening cutoff, changes it by +0.49 eV. The numerical error is about ±0.25 eV, mostly from the basis. The basis's share of that error isn't measured for this crystal, but is taken as 40% of the correction, and at least 0.25 eV.", "The compact d levels of Cu converge very slowly with the basis in GW, so where they form a band edge, the gap rests on the DFT code's correction for that basis, and may be off by a few tenths of an eV.", "Spin–orbit coupling changes r²SCAN's gap by under 0.02 eV.", "As is usual, this G₀W₀ takes only the self-energy's diagonal, and linearises the quasiparticle equation. The weights Z are from the runs without the basis correction.", "The DFT code gives the quasiparticle levels and their correction for the basis, and our own scripts extrapolate them in k-points and interpolate them onto a denser mesh of k-points."]}, "run_times": {"this_property": ["G₀W₀@r²SCAN quasiparticle energies with their ground state (16 atoms, 16 k-points, 780 bands, 100 eV screening cutoff): 2.9 min on 4 vCPUs (Intel Xeon).", "G₀W₀@r²SCAN quasiparticle energies with their ground state (16 atoms, 32 k-points, 780 bands, 100 eV screening cutoff): 74 s on 16 vCPUs (AMD EPYC).", "r²SCAN single point with band energies (16 atoms, 36 k-points, bands at 7 k-points): 15 s on 4 vCPUs (AMD EPYC).", "G₀W₀@r²SCAN quasiparticle energies without the basis correction, with their ground state (16 atoms, 32 k-points, 780 bands, 100 eV screening cutoff): 2.5 min on 4 vCPUs (Intel Xeon).", "G₀W₀@r²SCAN quasiparticle energies with the basis correction, with their ground state (16 atoms, 32 k-points, 483 bands, 100 eV screening cutoff): 2.3 min on 4 vCPUs (Intel Xeon).", "r²SCAN+SOC single point with band energies (16 atoms, 36 k-points, with a search for the band edges over many further k-points): 29 s on 16 vCPUs (AMD EPYC).", "Together these used 59 vCPU-minutes."]}}